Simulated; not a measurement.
{"material": "amorphous SiO₂/largely crystalline HfO₂ with an oxide layer of Ac, at 3.6×10¹⁴ cations/cm²", "family": "thinner and thicker dipole layers between amorphous silica and largely crystalline hafnia", "design": {"dopant": "Ac", "codopant": null, "share": 50, "cations": 4}, "added_cations_1e14_per_cm2": {"Ac": 3.63}, "method": "Learned potentials made this structure. NEP89 quenched the two films, and PET-MAD relaxed them, and then, with every mass set to 25 u, melted the middle of the stack at 5000 K, held it at 3200 K for 4.5 ps, cooled it to 1400 K in 9 ps and then to 100 K, and relaxed it. r²SCAN at 500 eV (PAW, Γ point, dipole correction) then relaxed it for up to 12 steps, towards 0.12 eV/Å. Atoms tagged 0 stayed where the potentials put them, and those tagged 2 moved as one body. The undoped stacks' and crystalline oxides' values were calculated beforehand in the DFT code, with the same PAW files. A threshold shift is the vacuum step of a blank, which is the same stack with a layer of HfO₂, less this stack's. The blank's layer has as many cations as this one. What HSE06 adds to the blank is taken from a blank with eight. No cell was tested for whether bonds still join the silica to the hafnia.", "check_against_measurements": "At this dose the method failed its check. With La, Al and Y, mean shifts from the blank were 0.165 V off, where predicting no shift gives 0.166, though the three came out in the measured order. From the stack with no layer, which wasn't the check's zero, they were 0.05 V off. The measured values were interpolated or scaled from other doses, and the other elements and quantities are unchecked at this one. No measured shift was compared for Ac.", "limits": "There is no silicon channel, gate metal or fixed charge, and the layer was put at the interface by hand. The potentials have no explicit long-range electrostatics. PET-MAD's energies favour large dipoles more than r²SCAN's do, so it probably exaggerates differences between layers. The slab's free faces can set its gap. The melt's height is fixed by an assumed volume for each oxide, which the added thickness mostly repeats.", "note": "This is one small glass. Its step scatters from glass to glass by 0.6 to 1.2 V, depending on the layer, so only the mean of many is a prediction. A state's shares are as the DFT code divides it among the atoms, and another division would give other shares.", "zero_of_the_shifts": "The blank only adds HfO₂ to HfO₂, which should shift nothing, yet its vacuum step lies 0.21 ± 0.05 V from that of the stack with no layer, for an unknown cause. So the zero of these shifts is unsure by about that much, and those from the blank were mostly more negative than the measured ones.", "threshold_shift_of_all_cells_V": {"mean": -0.321, "standard_error": 0.074, "cells": 128, "mean_from_the_stack_with_no_layer": -0.108}, "r2SCAN": {"vacuum_step_hafnia_less_silica_eV": -2.416, "slab_gap_eV": 3.496, "highest_filled_state_shares": {"O": 0.96, "Si": 0.02, "Hf": 0.0, "Ac": 0.02}, "lowest_empty_state_shares": {"O": 0.48, "Si": 0.01, "Hf": 0.49, "Ac": 0.02}, "threshold_shift_V": 0.564, "largest_force_left_eV_per_angstrom": 1.116, "dopants": {"Ac": {"effective_coordination_number": 5.15, "oxygen_bond_angstrom": 2.487, "share_of_its_oxygens_on_Si": 0.83, "share_of_its_oxygens_on_Hf": 0.39}}, "Si_O_Si_bridges": 39, "oxygens_on_one_Si": 18, "O_O_bonds": 0}, "structure_from_the_learned_potentials": {"cell_angstrom": [10.5, 10.5, 28.0], "elements": "O O O O Si O Si O O O O O Si O O Si Si Si O Si Si O O O Si O Si O O Si O O O Si O O O O O Si Si O O Si O O O O O Si Si O O O O O O Si Si O Si O O O Si Si O O Si O O Si O O Hf Hf O O O O O O O O O Hf Hf O Hf O Hf Hf Hf Hf O O Hf O Hf O O O O O O O O Hf Hf O Hf Hf Hf O O O Hf O O O O O O Hf O Hf O O O O O O Hf Hf O O O Hf O O O O Hf Hf Ac O O Ac O O O Ac Ac O", "tags": "1011000011011110101110010000111011011111000100010111010000001110010100101121121211222112121112222122121112122222112222212112111112122121111222121111111111", "positions_angstrom": [[2.313, 7.28, 10.221], [8.443, 6.073, 7.686], [5.434, 9.768, 11.75], [2.741, 9.819, 11.299], [9.724, 2.888, 8.168], [2.887, 0.908, 7.872], [4.263, 3.494, 6.84], [10.034, 6.24, 5.676], [0.569, 9.159, 10.127], [6.01, 6.33, 14.605], [4.219, 4.968, 6.173], [9.018, 6.305, 10.439], [3.507, 1.775, 9.094], [6.939, 10.062, 9.717], [0.355, 6.612, 14.62], [7.697, 0.242, 5.697], [4.679, 7.156, 14.173], [8.454, 5.959, 6.053], [1.088, 1.002, 12.445], [2.557, 0.899, 11.747], [5.422, 8.157, 11.369], [3.634, 6.554, 8.035], [2.22, 6.694, 5.87], [9.099, 2.714, 13.018], [1.938, 1.7, 6.786], [7.77, 4.581, 5.463], [6.352, 8.117, 5.957], [4.83, 7.526, 5.813], [7.415, 4.439, 9.467], [5.927, 0.398, 10.647], [8.198, 8.717, 15.536], [3.028, 2.708, 6.084], [8.91, 8.811, 8.843], [8.714, 5.322, 9.123], [8.655, 2.882, 6.98], [9.315, 1.904, 9.386], [6.662, 1.531, 11.512], [4.689, 8.042, 9.946], [3.744, 1.338, 12.749], [8.487, 3.049, 14.433], [7.491, 9.409, 8.34], [9.236, 10.458, 5.254], [0.541, 7.594, 7.771], [1.786, 8.531, 11.065], [6.641, 9.567, 5.225], [3.904, 3.24, 8.432], [10.012, 4.357, 8.802], [6.902, 7.606, 11.16], [6.643, 8.289, 7.54], [3.74, 6.736, 9.627], [8.055, 6.621, 11.754], [1.342, 7.968, 12.518], [7.672, 0.173, 7.331], [8.661, 7.544, 12.988], [0.144, 10.117, 7.538], [0.609, 8.67, 5.37], [5.844, 3.1, 6.669], [0.024, 8.908, 8.619], [0.727, 7.261, 6.171], [7.322, 1.73, 5.145], [8.588, 8.864, 13.956], [6.859, 3.043, 14.629], [4.304, 5.458, 10.367], [1.306, 0.767, 5.613], [0.179, 10.134, 5.908], [0.911, 8.028, 14.075], [0.671, 2.4, 7.586], [7.418, 5.276, 12.317], [3.73, 6.478, 6.437], [7.495, 7.1, 5.411], [4.857, 1.09, 9.665], [7.357, 3.101, 6.052], [7.347, 8.698, 18.554], [4.37, 7.301, 17.265], [7.428, 7.157, 22.427], [1.295, 3.57, 18.748], [9.783, 7.258, 17.311], [8.576, 1.908, 22.855], [4.681, 8.68, 14.765], [8.902, 3.659, 21.042], [5.062, 4.235, 16.57], [7.861, 0.531, 17.797], [3.326, 5.404, 22.852], [0.928, 3.655, 20.849], [0.889, 8.907, 22.807], [1.09, 0.162, 18.742], [8.988, 2.172, 17.51], [8.577, 8.906, 22.855], [5.551, 3.642, 18.513], [6.177, 3.66, 20.842], [6.059, 10.498, 18.655], [3.536, 9.27, 16.415], [0.831, 7.275, 18.704], [7.428, 3.658, 22.428], [3.332, 8.911, 22.851], [6.136, 8.909, 22.796], [4.768, 8.91, 21.322], [8.782, 4.582, 15.172], [10.02, 8.908, 21.333], [3.331, 1.908, 22.851], [4.658, 7.361, 12.559], [3.647, 3.658, 21.034], [5.114, 1.814, 19.119], [5.26, 10.251, 16.879], [10.189, 8.944, 19.172], [3.652, 7.158, 21.042], [2.122, 9.016, 18.062], [4.767, 1.91, 21.321], [7.431, 0.156, 22.428], [0.887, 1.909, 22.81], [10.019, 1.909, 21.334], [2.181, 3.656, 22.432], [6.768, 4.975, 15.744], [10.219, 9.223, 14.046], [8.9, 7.161, 21.036], [6.131, 5.408, 22.799], [2.181, 7.158, 22.432], [6.178, 7.156, 20.84], [0.93, 7.16, 20.848], [5.103, 5.447, 19.241], [3.651, 0.16, 21.035], [7.038, 6.114, 17.328], [1.909, 8.78, 15.094], [2.186, 0.157, 22.433], [10.149, 1.953, 19.169], [5.945, 7.214, 18.642], [1.593, 6.207, 17.058], [7.382, 3.34, 17.753], [3.157, 0.532, 15.604], [0.883, 5.412, 22.8], [3.035, 4.267, 18.165], [8.574, 5.41, 22.851], [4.765, 5.407, 21.324], [3.508, 5.643, 16.706], [6.135, 1.91, 22.795], [2.13, 1.742, 18.443], [0.171, 5.427, 19.206], [10.271, 5.653, 16.224], [4.902, 8.932, 19.248], [8.904, 0.158, 21.042], [0.93, 0.157, 20.852], [6.179, 0.157, 20.842], [8.856, 9.16, 17.369], [10.015, 5.411, 21.327], [9.229, 0.973, 11.406], [2.532, 1.844, 10.389], [7.813, 10.119, 13.339], [0.989, 0.805, 14.865], [3.462, 6.242, 14.772], [9.172, 1.99, 15.492], [10.351, 0.18, 17.106], [5.936, 3.994, 11.095], [5.535, 0.585, 14.157], [0.089, 3.724, 17.078]]}, "structure_after_r2SCAN": {"cell_angstrom": [10.5, 10.5, 28.0], "elements": "O O O O Si O Si O O O O O Si O O Si Si Si O Si Si O O O Si O Si O O Si O O O Si O O O O O Si Si O O Si O O O O O Si Si O O O O O O Si Si O Si O O O Si Si O O Si O O Si O O Hf Hf O O O O O O O O O Hf Hf O Hf O Hf Hf Hf Hf O O Hf O Hf O O O O O O O O Hf Hf O Hf Hf Hf O O O Hf O O O O O O Hf O Hf O O O O O O Hf Hf O O O Hf O O O O Hf Hf Ac O O Ac O O O Ac Ac O", "tags": "1011000011011110101110010000111011011111000100010111010000001110010100101121121211222112121112222122121112122222112222212112111112122121111222121111111111", "positions_angstrom": [[2.35, 7.298, 10.185], [8.443, 6.073, 7.686], [5.452, 9.785, 11.671], [2.83, 9.839, 11.11], [9.724, 2.888, 8.168], [2.887, 0.908, 7.872], [4.263, 3.494, 6.84], [10.034, 6.24, 5.676], [0.571, 9.153, 10.114], [5.978, 6.62, 14.359], [4.219, 4.968, 6.173], [9.036, 6.32, 10.418], [3.575, 1.759, 9.069], [7.011, 10.072, 9.736], [0.435, 6.659, 14.479], [7.697, 0.242, 5.697], [4.575, 7.318, 13.979], [8.454, 5.959, 6.053], [0.992, 0.893, 12.146], [2.559, 0.844, 11.723], [5.415, 8.187, 11.262], [3.634, 6.554, 8.035], [2.22, 6.694, 5.87], [9.195, 2.826, 12.693], [1.938, 1.7, 6.786], [7.77, 4.581, 5.463], [6.352, 8.117, 5.957], [4.83, 7.526, 5.813], [7.422, 4.469, 9.51], [5.93, 0.417, 10.569], [8.142, 8.743, 15.363], [3.028, 2.708, 6.084], [8.912, 8.806, 8.84], [8.718, 5.324, 9.12], [8.655, 2.882, 6.98], [9.296, 1.877, 9.314], [6.509, 1.588, 11.487], [4.754, 8.039, 9.818], [3.424, 1.13, 13.06], [8.579, 3.168, 14.101], [7.491, 9.409, 8.34], [9.236, 10.458, 5.254], [0.541, 7.594, 7.771], [1.838, 8.56, 11.0], [6.641, 9.567, 5.225], [3.904, 3.24, 8.432], [10.012, 4.357, 8.802], [6.877, 7.549, 11.189], [6.643, 8.289, 7.54], [3.771, 6.728, 9.609], [8.128, 6.654, 11.749], [1.436, 8.083, 12.486], [7.672, 0.173, 7.331], [8.81, 7.67, 12.846], [0.144, 10.117, 7.538], [0.609, 8.67, 5.37], [5.844, 3.1, 6.669], [0.024, 8.908, 8.619], [0.727, 7.261, 6.171], [7.322, 1.73, 5.145], [8.67, 8.934, 13.85], [6.944, 3.206, 14.259], [4.294, 5.449, 10.382], [1.306, 0.767, 5.613], [0.179, 10.134, 5.908], [0.985, 8.11, 14.029], [0.671, 2.4, 7.586], [7.573, 5.354, 12.507], [3.73, 6.478, 6.437], [7.495, 7.1, 5.411], [4.923, 0.98, 9.474], [7.357, 3.101, 6.052], [7.466, 8.801, 18.272], [4.484, 7.348, 16.972], [7.527, 7.238, 22.049], [1.455, 3.626, 18.437], [9.893, 7.365, 17.01], [8.675, 1.989, 22.476], [4.559, 8.847, 14.548], [9.001, 3.74, 20.664], [5.278, 4.368, 16.198], [7.954, 0.607, 17.402], [3.425, 5.485, 22.474], [1.028, 3.736, 20.471], [0.988, 8.988, 22.429], [1.32, 0.284, 18.341], [9.128, 2.223, 17.151], [8.676, 8.987, 22.477], [5.772, 3.725, 18.145], [6.276, 3.741, 20.464], [6.179, 10.611, 18.282], [3.572, 9.267, 16.398], [0.92, 7.375, 18.387], [7.528, 3.739, 22.05], [3.431, 8.992, 22.473], [6.235, 8.99, 22.418], [4.867, 8.991, 20.943], [8.931, 4.648, 14.906], [10.119, 8.989, 20.954], [3.43, 1.989, 22.472], [4.496, 7.46, 12.375], [3.747, 3.739, 20.656], [5.273, 1.91, 18.74], [5.346, 10.386, 16.506], [10.311, 9.094, 18.83], [3.751, 7.239, 20.664], [2.268, 8.935, 18.01], [4.866, 1.991, 20.943], [7.53, 0.237, 22.05], [0.986, 1.99, 22.431], [10.118, 1.99, 20.956], [2.28, 3.737, 22.053], [6.889, 5.182, 15.242], [10.283, 9.301, 14.047], [9.0, 7.242, 20.658], [6.23, 5.49, 22.421], [2.28, 7.239, 22.054], [6.277, 7.237, 20.462], [1.029, 7.242, 20.47], [5.243, 5.531, 18.852], [3.75, 0.241, 20.656], [7.219, 6.197, 16.924], [1.979, 8.855, 15.054], [2.285, 0.238, 22.055], [10.28, 2.015, 18.805], [6.102, 7.28, 18.252], [1.726, 6.238, 16.842], [7.61, 3.419, 17.509], [2.699, 0.585, 16.401], [0.983, 5.493, 22.422], [3.215, 4.236, 17.798], [8.673, 5.491, 22.473], [4.864, 5.488, 20.945], [3.652, 5.656, 16.438], [6.234, 1.992, 22.417], [2.345, 1.888, 18.761], [0.189, 5.464, 18.816], [10.374, 5.66, 16.055], [5.002, 9.024, 18.839], [9.003, 0.239, 20.664], [1.029, 0.238, 20.474], [6.278, 0.238, 20.464], [8.988, 9.269, 17.113], [10.114, 5.492, 20.949], [9.195, 0.882, 11.286], [2.811, 1.918, 10.497], [7.868, 10.175, 13.224], [1.126, 0.975, 14.616], [3.437, 6.304, 14.539], [9.214, 2.05, 15.141], [10.451, 0.29, 16.785], [5.985, 4.083, 11.208], [5.69, 0.586, 14.021], [0.316, 3.67, 16.704]]}, "run_times": ["melt and quench of 2 cells with the learned potential PET-MAD, 64 runs (154 atoms): 1,925 to 4,629 s each on 4 vCPUs (AMD EPYC, Intel Xeon).", "r²SCAN relaxation, 128 runs (154 atoms): 229 to 1,231 s each on 16 vCPUs (AMD EPYC, Intel Xeon).", "HSE06 single point, 4 runs (154 atoms): 626 to 1,275 s each on 16 vCPUs (AMD EPYC)."]}